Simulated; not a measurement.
{"formula": "CaLaAu2", "space_group": "Fm-3m", "property": "orbital make-up of the electronic states", "method": {"name": "r²SCAN, with Löwdin's projections of the states", "program": "our DFT code", "known_error": "In our tests on 61 crystals, our DFT code and VASP agreed within 0.05 eV on a centre and 1 point on a share nine times in ten, but another choice of orbitals often changes a share by 10 to 60% of itself, and typically moves a centre by 0.1 eV, or by 0.3 for an early metal's d and 0.7 for a metal's p."}, "notes": ["Our DFT code projects the states on free atoms' orbitals, made orthogonal by Löwdin's method, and our own script averages over energy, so counts and shares are approximate.", "A shell's centre is the mean energy of the middle 80% of its filled states, over all its element's atoms, and its marks are the means around their 10% and 90% points. Its count includes its share of the bonds, so a formally empty shell has one too.", "Energies are from the Fermi level, and states are counted down to −12 eV, or −17 for La 5d. A shell may have gaps between its marks, so its centre is a mean and needn't be a level. Weight in a distant band can pull a mark far out, and the centre too.", "Densities of states are of both spins, and are converged to about 5%, except beside narrow peaks and in dips. Those at the Fermi level are averaged over about 0.1 eV, so beside a steep edge they take in its tail.", "The rest of the states lies in shells that aren't named, such as most elements' outer s, or in no orbital, as between the atoms. Most metals' empty p shells aren't projected on, so their neighbours' counts and shares take in part of that weight.", "The empty d shell of Ca is projected on for the shares, and not for the counts.", "The d shells of Ca and La are wide enough to take in part of the neighbours' states, so their weight in the filled states and at the Fermi level can be too high.", "The f shell of La is empty in the free atom, so its count is mixed in from other states, and its weight in the filled states and at the Fermi level depends much on the projection.", "These states are calculated without spin–orbit coupling, which would split Au 5d."], "values": {"filled_shells": {"La 5d": {"electrons_per_atom": 2.6, "centre_eV": -2.37, "lower_mark_eV": -5.3, "upper_mark_eV": -0.2}, "La 4f": {"electrons_per_atom": 0.2, "centre_eV": -2.52, "lower_mark_eV": -5.1, "upper_mark_eV": -0.1}, "Au 5d": {"electrons_per_atom": 9.7, "centre_eV": -4.8, "lower_mark_eV": -5.3, "upper_mark_eV": -4.1}}, "states_at_the_fermi_level_per_eV_per_atom": 0.7, "mean_states_per_eV_per_atom_in_ranges_from_the_fermi_level": {"−1.5 to 0 eV": 0.47, "−0.3 to 0 eV": 0.58, "0 to 0.3 eV": 0.72, "0 to 1.5 eV": 0.82}, "shares_at_the_fermi_level_percent": {"La 5d": 38, "Ca 3d": 15, "Au 5d": 5, "La 4f": 5, "the rest": 36}, "states_at_the_fermi_level_per_eV_per_atom_of_its_element": {"Ca 3d": 0.42, "La 5d": 1.07, "La 4f": 0.15, "Au 5d": 0.075}}, "structure": {"cell": {"a": 7.388}, "sites": [["Ca", "4a", 0, 0, 0], ["La", "4b", 0.5, 0.5, 0.5], ["Au", "8c", 0.25, 0.25, 0.25]], "relaxed_in": "r²SCAN", "starting_structure": "a calculated one from the Alexandria database"}, "ground_state": {"method": "r²SCAN", "program": "our DFT code", "energy_above_hull_meV_per_atom": 17, "magnetic_order": "none"}, "notes_on_the_results": {"notes": ["Within 1.5 eV of the Fermi level the density of states, per eV and atom and averaged over about 0.1 eV, is highest (1.90) at +1.45 eV. Within 1.5 eV of the Fermi level it is lowest (0.11) at the lower end of that range.", "The remaining notes are on the crystal's structure and ground state.", "The crystal lies 17 meV per atom above another structure of this formula, one built by analogy with a form of LaEuAu₂, in space group P2_1/m."]}, "run_times": {"this_property": ["Our DFT code, r²SCAN single point with density of states, 2 runs (4 atoms, 8×8×8 k-mesh, 16×16×16 k-mesh for the density of states): 13 to 18 s each on 4 vCPUs (AMD EPYC).", "Of these, the runs added for the analysis of the shells (methods run: r²SCAN) used 52 vCPU-seconds.", "Of these, the runs added for the analysis of the Fermi level (methods run: r²SCAN) used 72 vCPU-seconds.", "A calculation may also rest on runs that weren't added for it."]}}